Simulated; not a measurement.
{"formula": "ScInTe3", "space_group": "Cmc2_1", "property": "point defect", "of": {"defect": "In on Te's site", "site": ["Te", "4a", 0, 0.0582, 0.7542]}, "method": {"name": "DD-RSH-CAM supercell at one k-point, with the atoms held where r²SCAN+rVV10 left them after a search in PBEsol, and corrected for its size", "program": "VASP 6.6.1, with our DFT code for the band gap and the permittivities, and pydefect 0.10.1 for the correction", "known_error": "This sort of defect wasn't checked systematically, but donors' levels deeper than 0.1 eV were 0.4 eV from measured ones on average, and anion vacancies' 0.2 eV."}, "notes": ["Charges from +3 to −3 were calculated, in a supercell of 50 atoms whose images lie 11.1 Å apart. There, at one mean-value k-point, away from Γ, VASP relaxed 23 defect structures with PBEsol, and then, with r²SCAN+rVV10, the best at each charge that the defect held. A relaxation stops, often at its first step in the second functional, once it is predicted to gain under 4 meV more in the first or 8 meV in the second, and that gain is counted. One that runs out of steps may have up to 50 meV left. The size correction (after Kumagai and Oba) uses a static permittivity of 9.3 to 18.2 by axis. Of two sites it is on the one that is lowest at a charge of −3, by 0.51 eV in PBEsol. Its other charges were started only there, and on another site its levels may differ.", "The remaining notes are on the crystal's structure and ground state.", "Without spin–orbit coupling, a narrow gap in r²SCAN+rVV10 of a compound of Sb, Te, Hg or Tl can be too wide as well as too narrow.", "With spin–orbit coupling a gap in r²SCAN+rVV10 is usually too narrow, so it needn't be nearer the real one than the gap without."], "caution": "Some of these results are doubtful; see the notes after them.", "values": {"host_band_gap_eV": 1.33, "stable_charges": [3, 1, -1], "further_charges_may_be_stable": true, "transition_levels": [{"charges": "+3/+1", "above_valence_band_eV": 0.16, "below_conduction_band_eV": 1.17}, {"charges": "+1/-1", "above_valence_band_eV": 0.91, "below_conduction_band_eV": 0.42}]}, "structure": {"cell": {"a": 4.281, "b": 21.829, "c": 7.065}, "sites": [["Sc", "4a", 0, 0.1675, 0], ["In", "4a", 0, 0.3809, 0.0804], ["Te", "4a", 0, 0.0582, 0.7542], ["Te", "4a", 0, 0.2683, 0.2816], ["Te", "4a", 0, 0.3964, 0.695]], "relaxed_in": "r²SCAN+rVV10", "starting_structure": "a calculated one from the Alexandria database"}, "ground_state": {"method": "r²SCAN+rVV10", "program": "our DFT code", "energy_above_hull_meV_per_atom": 18, "magnetic_order": "none"}, "notes_on_the_results": {"notes": ["VASP then ran DD-RSH-CAM on five of the defect's structures and on the perfect cell, with the atoms held. Those are the states that were stable in r²SCAN or might become so, and the hybrid hasn't tested any other charge. The valence-band top is the perfect cell's highest level, moved by r²SCAN's step from its k-point to the true top, and the gap of 1.3 eV is DD-RSH-CAM's by our DFT code. These values leave out spin–orbit coupling, which narrows the ground state's gap by 0.27 eV. DD-RSH-CAM's share of exact exchange falls from 100% at short range to 10% at long range, which is the inverse of the crystal's electronic permittivity, and is half way between at 0.4 Å.", "As the Fermi level rises through the gap, the defect's charge goes from +3 to +1, then −1. (+3/+1) lies 0.16 eV above the valence-band top and 1.17 eV below the conduction-band bottom. It takes more than one electron at once (negative U), and there the charge +2 lies 0.31 eV higher. (+1/−1) lies 0.91 eV above the valence-band top and 0.42 eV below the conduction-band bottom. It takes more than one electron at once, but there the charge 0 lies 0.02 eV higher, so near that a negative U isn't shown.", "Counting from the valence-band top, the study from r²SCAN+rVV10's energies, in HSE06's gap of 1.2 eV, has (+3/+1) at 0.01 eV; (+1/−1) at 0.70 eV. That puts (+3/+1) 1.15 eV and (+1/−1) 0.46 eV below HSE06's conduction-band bottom.", "At a charge of −1, it has 2 In at 3.23 to 3.27 Å, 5 Te at 3.31 to 3.73 Å and 1 Sc at 3.48 Å, where Te had 2 In at 2.80 Å, 1 Sc at 2.95 Å and 1 Te at 3.91 Å, and lies 1.2 Å off the site. At a charge of +1, it has 5 Te at 3.18 to 3.81 Å and 2 In at 3.62 Å, where Te had 2 In at 2.80 Å, 1 Sc at 2.95 Å and 2 Te at 3.91 Å (of which 1 Sc is now 4.03 Å away), and lies 1.4 Å off the site. At a charge of +3, it has 5 Te at 3.23 to 3.90 Å and 1 Sc at 3.85 Å, where Te had 2 In at 2.80 Å, 1 Sc at 2.95 Å and 2 Te at 3.91 Å (of which 2 In are now 4.53 to 4.74 Å away), and lies 1.2 Å off the site, and 2 In atoms have moved 1.0 Å away from the defect's site.", "It didn't settle on every site, so a lower one may have been missed. That near the valence-band top, and at so high a charge, (+3/+1) may not lie in the gap at all, given the error of the correction for the cell's size.", "No charge more positive than +3 was calculated, though it may reach one, so a level may be missing. Only the nearest neighbours are listed, so longer bonds may be left out."]}, "run_times": {"this_property": ["Our DFT code, r²SCAN DFPT permittivity and Born charges with their ground state (10 atoms, 60 k-points, 630-point k-mesh for the density and further k-points of its own for the field's response): 88 s on 16 vCPUs (AMD EPYC).", "Our DFT code, RPA@r²SCAN dielectric matrix at one q-point with its ground state (10 atoms, 4 k-points, 1,377 empty bands, 150 eV screening cutoff): 44 s on 16 vCPUs (AMD EPYC).", "Our DFT code, DD-RSH-CAM single point (10 atoms, 80 k-points): 69 s on 32 vCPUs (AMD EPYC).", "Our DFT code, r²SCAN single point, 2 runs (10 atoms): 9 s (36 k-points) and 17 s (120 k-points) on 4 vCPUs (AMD EPYC 9R45).", "Our DFT code, r²SCAN single point with band energies (10 atoms, 60 k-points, bands at 103 k-points): 14 s on 16 vCPUs (AMD EPYC).", "Our DFT code, r²SCAN single point with band energies, 2 runs (10 atoms): 17 s (60 k-points, bands at 16 k-points) and 19 s (80 k-points, bands at 4 k-points) on 4 vCPUs.", "Our DFT code, HSE06 single point (10 atoms, 80 k-points): 1.8 min on 32 vCPUs (AMD EPYC).", "Our DFT code, r²SCAN DFPT Γ-point phonons, permittivity and Born charges with their ground state (10 atoms, 60 k-points, 240-point k-mesh for the density and further k-points of its own for the field's response): 16 min on 4 vCPUs (Intel Xeon Platinum 8488C).", "pydefect, finite-size charge corrections, 28 runs: 2 to 4 s each on 4 vCPUs, summing to 74 s.", "Its runs, timed or not, include those on the perfect crystal, and the semilocal search for the defect's structures."]}}